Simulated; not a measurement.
{"formula": "SrCaMg2Si2", "space_group": "P-3m1", "property": "Bader charges", "method": {"name": "r²SCAN, with Bader's analysis of the density", "program": "our DFT code", "known_error": "In our tests on over 100 crystals, our DFT code's and VASP's mean charges of an element differed by 0.01 e in the median, and by about 0.3 e at most, in perchlorates, where our DFT code's match a calculation with all the electrons."}, "notes": ["A Bader charge is not an oxidation state: in a salt it's usually smaller, and in an alloy it also counts how the atoms share the space.", "Our own script averages the atoms' charges, and gives any maximum of the density on a bond between two like atoms of a non-metal or metalloid to those atoms.", "Electrons between the atoms, as in an electride, count as an atom's unless the density has a maximum there."], "structure": {"cell": {"a": 4.642, "c": 7.87}, "sites": [["Sr", "1a", 0, 0, 0], ["Ca", "1b", 0, 0, 0.5], ["Mg", "2d", "1/3", "2/3", 0.301], ["Si", "2d", "1/3", "2/3", 0.7259]], "relaxed_in": "r²SCAN", "starting_structure": "a calculated one from the Alexandria database"}, "values": {"mean_charges_e": {"Sr": 1.37, "Ca": 1.29, "Mg": 1.44, "Si": -2.77}, "mean_basin_volumes_Å3": {"Sr": 21.4, "Ca": 14.4, "Mg": 8.2, "Si": 47.3}}, "ground_state": {"method": "r²SCAN", "program": "our DFT code", "energy_above_hull_meV_per_atom": 73, "magnetic_order": "none"}, "run_times": {"this_property": ["Our DFT code, r²SCAN single point with Bader charges (6 atoms, 756 k-points): 12 s on 4 vCPUs (AMD EPYC)."]}}